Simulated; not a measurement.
{"formula": "Li2SnTeO6", "space_group": "Pnn2", "property": "relaxed structure and formation energy", "method": {"name": "r²SCAN", "program": "dft", "known_error": "On oxides and halides in our tests, it missed measured formation enthalpies by 0.07 eV per atom and volumes by 1% on average. Its competing phases and elements may have used any of our builds. Put on one zero, their energies agreed within 0.13 meV per atom in nine of ten, but about one magnetic run in fifty ended in another state."}, "notes": ["The values with spin–orbit coupling rest on a further run, with no atom moved. All the others leave it out.", "The hull is built from a list of measured and predicted phases of these elements, in the same method. Most of those were relaxed by a learned potential and then loosely by DFT, which in a few left the potential's cell as it was.", "A label such as Li1 counts that element's sites, in the structure's order.", "The formation energy is relative to bcc Li, grey Sn, trigonal Te and O₂ molecules.", "Our list of phases has no other structure of this formula, so none was compared.", "The gap in r²SCAN is typically 20 to 30% too narrow, by our tests."], "caution": "Some of these results are doubtful; see the notes after them.", "values": {"formation_energy_eV_per_atom": -1.746, "energy_above_hull_meV_per_atom": 0, "cohesive_energy_eV_per_atom": 4.32, "band_gap_eV": 3.09, "gap_is_direct": true, "least_direct_gap_eV": 3.09, "density_g_per_cm3": 5.41, "volume_Å3_per_atom": 10.93, "magnetic_order": "none", "formation_energy_with_spin_orbit_eV_per_atom": -1.737, "band_gap_with_spin_orbit_eV": 3.09, "least_direct_gap_with_spin_orbit_eV": 3.09, "dimensions_of_bonding": 3, "is_polar": true, "nearest_neighbours_Å": {"Te–O": 1.92, "Li–O": 1.94, "Sn–O": 2.04}, "neighbours": {"Li1": "6 O (2 at 1.94, 2 at 2.18 and 2 at 2.38 Å, the nearest two 119° apart) [LiO₆ octahedron, uneven bonds, angles 72 to 119°]", "Li2": "6 O (2 at 1.96, 2 at 2.25 and 2 at 2.39 Å, the nearest two 125° apart) [LiO₆ octahedron, uneven bonds, angles 67 to 125°]", "Sn": "6 O (2 at 2.04, 2 at 2.05 and 2 at 2.11 Å) [SnO₆ octahedron, angles 77 to 98°]", "Te": "6 O (2 at 1.92, 2 at 1.93 and 2 at 1.95 Å) [TeO₆ octahedron, angles 84 to 95°]", "O1 and O2": "1 Te at 1.92 to 1.95 Å, 2 Li (1 at 1.94 to 1.96 and 1 at 2.38 to 2.39 Å) and 1 Sn at 2.04 to 2.11 Å", "O3": "1 Te at 1.93 Å, 1 Sn at 2.05 Å and 2 Li at 2.18 and 2.25 Å"}, "shortest_distances_of_other_pairs_Å": {"Li–Li": 2.66, "Li–Sn": 3.17}, "lowest_mixture_of_other_formulas": [{"formula": "Li2TeO4", "space_group": "P4_122", "share_of_atoms": 0.7, "formation_energy_eV_per_atom": -1.68, "structure_is_from": "the Materials Project"}, {"formula": "SnO2", "space_group": "P4_2/mnm", "share_of_atoms": 0.3, "formation_energy_eV_per_atom": -1.869, "structure_is_from": "the Materials Project"}], "energy_above_that_mixture_meV_per_atom": -10}, "measured": ["Measured at an unlisted temperature: a = 4.927 Å, b = 5.192 Å and c = 8.513 Å (Choisnet et al., Journal of Solid State Chemistry 82, 272, 1989; COD 1536039). The relaxed volume is 0.4% larger. In the measured cell, the relaxed fractional coordinates put every atom within 0.29 Å of its measured place. One Li atom's 2 nearest Li in the measured crystal lie at a mean of 2.51 Å, and in the relaxed one the same atoms lie at a mean of 2.66 Å. One Li atom's 6 nearest O in the measured crystal lie at a mean of 2.11 Å, and in the relaxed one the same atoms lie at a mean of 2.20 Å. Either the calculation or the measurement may be at fault, since published coordinates are often much less sure than the cell.", "Measured: band gap 4.0 eV.", "Measured: volume 10.89 Å³/atom (diffraction)."], "structure": {"cell": {"a": 4.915, "b": 5.208, "c": 8.541}, "sites": [["Li", "2a", 0, 0, 0], ["Li", "2b", 0, 0.5, 0.3814], ["Sn", "2a", 0, 0, 0.5929], ["Te", "2b", 0, 0.5, 0.7837], ["O", "4c", 0.208, 0.1886, 0.7765], ["O", "4c", 0.2069, 0.6615, 0.6152], ["O", "4c", 0.266, 0.1601, 0.4362]], "relaxed_in": "r²SCAN", "before_relaxation": {"source": "a measured one from the Crystallography Open Database", "space_group": "Pnn2", "cell": {"a": 4.927, "b": 5.192, "c": 8.513}, "sites": [["Li", "2a", 0, 0, 0], ["Li", "2b", 0, 0.5, 0.446], ["Sn", "2a", 0, 0, 0.6227], ["Te", "2b", 0, 0.5, 0.8214], ["O", "4c", 0.208, 0.163, 0.799], ["O", "4c", 0.208, 0.664, 0.648], ["O", "4c", 0.248, 0.18, 0.473]]}}, "notes_on_the_results": {"notes": ["DFT reaches this structure both by itself and after a learned potential has taken the relaxation's first steps. No distortion of lower symmetry was looked for, except any that an order of spins or orbitals brings, so the crystal may be unstable against one.", "The crystal's relaxation moved far from the starting structure.", "Through its 6 O, Li1 shares faces with 2 Li, edges with 1 Sn and 2 Te, and corners with 4 Sn and 2 Te. Through its 6 O, Li2 shares faces with 2 Li, edges with 2 Sn and 1 Te, and corners with 2 Sn and 4 Te. Through its 6 O, Sn shares edges with 3 Li and 2 Te, and corners with 6 Li and 2 Te. Through its 6 O, Te shares edges with 3 Li and 2 Sn, and corners with 6 Li and 2 Sn.", "The relaxed crystal is itself among the listed phases, one from the Materials Project, and the Materials Project or the COD lists a sample in its space group.", "No moments survive from a start with parallel spins.", "The band gap is direct, at Γ."]}, "run_times": {"relaxation_and_ground_state": ["r²SCAN single point, 4 runs (20 atoms): from 10 s (36 k-points) to 31 s (180 k-points) on 4 vCPUs, summing to 79 s.", "r²SCAN relaxation, 2 runs (20 atoms): 25 s (48 k-points, 5 steps) and 27 s (36 k-points, 6 steps) on 4 vCPUs (Intel Xeon Platinum 8488C).", "r²SCAN single point with band energies (20 atoms, 48 k-points, bands at 68 k-points): 17 s on 16 vCPUs (AMD EPYC).", "r²SCAN single point with band energies, 2 runs (20 atoms, 48 k-points): 13 s (bands at 6 k-points) and 16 s (bands at 10 k-points) on 4 vCPUs (AMD EPYC).", "r²SCAN+SOC single point with band energies (20 atoms, 36 k-points, bands at 12 k-points): 20 s on 16 vCPUs (AMD EPYC).", "Together these used 21 vCPU-minutes."]}}